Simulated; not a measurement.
{"formula": "Rh7IrPt4", "space_group": "P-3m1", "property": "Mössbauer parameters", "of": {"nucleus": "193Ir"}, "method": {"name": "r²SCAN", "program": "our DFT code", "known_error": "In our tests its isomer shifts missed 7 measured ones by 0.12 mm/s on average, of a range of 2.5, but none was in an alloy."}, "notes": ["The parameters are for atoms at rest. They are calculated with harder PAW data than usual. Velocities are for the γ ray of 73 keV. The splitting has the sign of eQVzz, for the ground level's tabulated quadrupole moment Q of +751 mb (Stone, IAEA, INDC(NDS)-0833, 2021).", "The hyperfine field rests on the calculated magnetic order, leaves out its orbital and dipolar parts, which can be as large, and isn't given as a value. It has hardly been tested at this nucleus, and may be several times off.", "The isomer shift is against Ir metal, from the density at the nucleus by a straight line that is fitted to the measured shifts of 7 sites. So few sites make the known error itself unsure, and five of them are complex ions, which we calculated in salts of our own choice. We have compared this nucleus's splitting with measurement in only one oxide, where they agreed.", "Spin–orbit coupling is left out, which can move the gradients at and beside Ir and Pt. In our tests it moved some heavy elements' by next to nothing, and Bi's in Bi₂Se₃ by over half.", "In our repeats, our DFT code's and VASP's largest splittings of this nucleus differed by over a quarter in 8 of 34 crystals."], "caution": "Some of these results are doubtful; see the notes after them.", "values": {"sites": {"Ir": {"isomer_shift_mm_per_s": 0.44, "contact_hyperfine_field_T": null}}}, "structure": {"cell": {"a": 2.724, "c": 26.71}, "sites": [["Rh", "1a", 0, 0, 0], ["Rh", "2c", 0, 0, 0.2486], ["Rh", "2d", "1/3", "2/3", 0.1689], ["Rh", "2d", "1/3", "2/3", 0.4191], ["Ir", "1b", 0, 0, 0.5], ["Pt", "2d", "1/3", "2/3", 0.6663], ["Pt", "2d", "1/3", "2/3", 0.9158]], "relaxed_in": "r²SCAN", "starting_structure": "a calculated one from the Alexandria database"}, "ground_state": {"method": "r²SCAN", "program": "our DFT code", "energy_above_hull_meV_per_atom": 21, "magnetic_order": "ferromagnetic", "kind_of_order_is_decided_in_this_method": false}, "notes_on_the_results": {"notes": ["The run for the nuclei lost most of the crystal's weak moments, so its values aren't those of the magnetic state.", "At Ir, a coarser mesh of k-points changes the quadrupole splitting by 0.04 mm/s.", "At Ir the calculation gives a contact hyperfine field of zero.", "By Löwdin's projections, Ir's d orbitals hold 7.80 electrons, and dxy + dx²−y² − (dxz + dyz)/2 − dz² is +0.02, with z along the axis of Vzz. These counts move charge from anions to cations, so they compare only between sites with like neighbours, and to about 0.03 electron. A positive imbalance makes Vzz more positive, but uneven p orbitals, which aren't counted, often outweigh it.", "The remaining notes are on the crystal's structure and ground state.", "The magnetic order is undecided, since the lowest states are too close to rank with confidence. DFT often gives a metal weak moments that the real one lacks, so this one's may not be real."]}, "run_times": {"this_property": ["Our DFT code, r²SCAN single point with electric field gradients, 2 runs (12 atoms, spin-polarised, 800 eV cutoff): 80 s (648 k-points) and 9.4 min (1,152 k-points) on 16 vCPUs.", "Our DFT code, r²SCAN single point (12 atoms, 648 k-points, spin-polarised): 53 s on 16 vCPUs (AMD EPYC).", "Together these used 3.1 vCPU-hours."]}}